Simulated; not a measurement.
{"formula": "Ca4Pd2Al3", "space_group": "C2/m", "property": "electric field gradients and quadrupole couplings", "method": {"name": "r²SCAN", "program": "dft", "known_error": "In our tests on 74 crystals, 83 quadrupole couplings of various elements lay typically 10% from the measured ones, and within 25% four times in five, though small ones can be far off."}, "notes": ["The gradients are for atoms at rest. Vzz is the tensor's principal value of largest size. A coupling is the size of eQVzz/h, for the isotope's tabulated quadrupole moment Q (Stone, IAEA, INDC(NDS)-0833, 2021). A site's number counts its element's sites in the structure's order."], "caution": "Some of these results are doubtful; see the notes after them.", "values": {"sites": {"Ca1": {"Vzz_1e21_V_per_m2": 2.63, "asymmetry": 0.72, "isotope": "43Ca", "quadrupole_coupling_size_MHz": 2.6, "highest_NQR_line_MHz": 0.526}, "Ca2": {"Vzz_1e21_V_per_m2": -1.71, "asymmetry": 0.57, "isotope": "43Ca", "quadrupole_coupling_size_MHz": 1.69, "highest_NQR_line_MHz": 0.35}, "Pd": {"Vzz_1e21_V_per_m2": null}, "Al1": {"Vzz_1e21_V_per_m2": 2.27, "asymmetry": 0.66, "Vzz_axis": "at 87° to its shortest bond (to Pd)", "isotope": "27Al", "quadrupole_coupling_size_MHz": 8.06, "highest_NQR_line_MHz": 2.25}, "Al2": {"Vzz_1e21_V_per_m2": 1.44, "asymmetry": 0.38, "Vzz_axis": "at 81° to its shortest bond (to Pd)", "isotope": "27Al", "quadrupole_coupling_size_MHz": 5.12, "highest_NQR_line_MHz": 1.49}}}, "structure": {"cell": {"a": 15.77, "b": 4.058, "c": 7.289, "beta": 108.85}, "sites": [["Ca", "4i", 0.2308, 0, 0.1839], ["Ca", "4i", 0.418, 0, 0.6212], ["Pd", "4i", 0.4103, 0, 0.0584], ["Al", "2a", 0, 0, 0], ["Al", "4i", 0.0925, 0, 0.7282]], "relaxed_in": "r²SCAN", "starting_structure": "a calculated one from the Alexandria database"}, "ground_state": {"method": "r²SCAN", "program": "dft", "energy_above_hull_meV_per_atom": 59, "magnetic_order": "none"}, "notes_on_the_results": {"notes": ["In 10²¹ V/m², Vzz comes out as +4.98 (asymmetry 0.88) at Pd. That isn't given as a value, since it's what is left of large parts that cancel, on which our codes have disagreed.", "At Al2, a coarser mesh of k-points changes the gradient by 5%.", "By Löwdin's projections, Al1's p orbital along the axis of Vzz holds 0.83 electrons, and the two across it 0.81 each on average; Al2's p orbital along the axis of Vzz holds 0.83 electrons, and the two across it 0.85 each on average. These counts move charge from anions to cations, so they compare only between sites with like neighbours, and to about 0.03 electron. So small an imbalance says little about the gradient.", "At Ca1 and Ca2, a coarser mesh of k-points may change the gradient by up to a quarter, or by 0.04 × 10²¹ V/m² where it is small.", "Where the asymmetry is near 1, Vzz's sign and axis say little."]}, "run_times": {"this_property": ["r²SCAN single point with electric field gradients, 2 runs (9 atoms): 31 s (972 k-points) and 34 s (1,760 k-points) on 16 vCPUs.", "r²SCAN single point (9 atoms, 432 k-points): 8 s on 16 vCPUs (AMD EPYC).", "Together these used 19 vCPU-minutes."]}}